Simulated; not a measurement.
{"formula": "ZnVP2O7", "space_group": "P-1", "property": "magnetic ground state among collinear orders", "method": {"name": "r²SCAN+U (U = 1 eV on V)", "program": "dft", "known_error": "On oxides and halides with a U in our tests, it told rightly whether a magnet has a net moment or is an antiferromagnet in 158 of 184, missed measured ordered moments by 0.3 μB on average, and gave an order to 10 of 11 that really have none. Its competing phases and elements may have used any of our builds. Put on one zero, their energies agreed within 0.13 meV per atom in nine of ten, but about one magnetic run in fifty ended in another state."}, "notes": ["The moments are spins alone, and a site's is that within a sphere whose radius is about 0.4 of its atom's shortest bond.", "In our tests on oxides, the gap in r²SCAN with a U missed measured ones by 0.5 eV on average, and was about as often too wide as too narrow."], "caution": "Some of these results are doubtful; see the notes after them.", "structure": {"cell": {"a": 6.417, "b": 6.512, "c": 6.605, "alpha": 80.8, "beta": 64.6, "gamma": 80.1}, "sites": [["Zn", "2i", 0.1953, 0.161, 0.3675], ["V", "2i", 0.3906, 0.331, 0.7297], ["P", "2i", 0.1404, 0.6183, 0.1922], ["P", "2i", 0.2743, 0.8415, 0.7401], ["O", "2i", 0.108, 0.3642, 0.6255], ["O", "2i", 0.1017, 0.758, 0.9832], ["O", "2i", 0.1077, 0.9416, 0.6325], ["O", "2i", 0.2269, 0.3934, 0.1209], ["O", "2i", 0.3039, 0.7219, 0.2366], ["O", "2i", 0.4285, 0.9899, 0.7511], ["O", "2i", 0.4289, 0.6513, 0.6285]], "relaxed_in": "r²SCAN+U (U = 1 eV on V)", "starting_structure": "a calculated one from the Materials Project"}, "values": {"magnetic_order": "ferromagnetic", "kind_of_order_is_decided_in_this_method": false, "net_moment_μB_per_formula_unit": 3.0, "magnetisation_T": 0.29, "site_moments_μB": {"V": 2.21}, "list_of_orders": [{"order": "parallel spins", "energy_meV_per_magnetic_atom": 0}, {"order": "spins opposed in none of the V–V pairs at 3.36 Å, none at 5.11 Å, none at 5.24 Å and all at 5.31 Å", "energy_meV_per_magnetic_atom": 0.2}, {"order": "spins opposed in none of the V–V pairs at 3.36 Å, all at 5.11 Å, none at 5.24 Å and none at 5.31 Å", "energy_meV_per_magnetic_atom": 0.3}, {"order": "spins opposed in none of the V–V pairs at 3.36 Å, all at 5.11 Å, all at 5.24 Å and none at 5.31 Å", "energy_meV_per_magnetic_atom": 0.4}, {"order": "spins opposed in all of the V–V pairs at 3.36 Å, none at 5.11 Å, none at 5.24 Å and all at 5.31 Å", "energy_meV_per_magnetic_atom": 0.5}]}, "ground_state": {"method": "r²SCAN+U", "program": "dft", "energy_above_hull_meV_per_atom": 48}, "notes_on_the_results": {"notes": ["By their coarse meshes of k-points, the list's energies can be several meV off.", "The lowest orders that were compared lie within 1 meV per magnetic atom of each other, so in this method the crystal would order only below about 10 K, if at all, unless other pairs of spins couple more strongly.", "Another structure of this formula, one from the Materials Project in space group P2_1/c, lies 34 meV per atom below the crystal.", "The magnetic order is undecided, since the lowest states are too close to rank with confidence. One of them has opposed spins and no net moment, and the values are for another.", "This is the lowest state found from 17 collinear starts. The list's distances and energies, per V, are from rougher runs with fewer k-points, on the structure relaxed from parallel spins. With the full k-points, and relaxed only where that promised a gain, the best other state lies 0.2 meV per V higher. The gap depends on the order: in r²SCAN+U and on the same k-points, another state, with opposed spins and no net moment, has a gap that is 0.06 eV wider. In the rougher runs, an opposed order at +1.2 meV per V has a gap in r²SCAN+U that is 0.11 eV wider than parallel spins'. The list leaves out further states, from +0.4 up."]}}